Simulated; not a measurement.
{"formula": "NaHgMnCl6", "space_group": "C2/c", "property": "relaxed structure and formation energy", "method": {"name": "r²SCAN+U+rVV10 (U = 1.7 eV on Mn)", "program": "dft", "known_error": "On oxides and halides with a U in our tests, it missed measured formation enthalpies by 0.03 eV per atom and volumes by 2% on average. Its competing phases and elements may have used any of our builds. Put on one zero, their energies agreed within 0.13 meV per atom in nine of ten, but about one magnetic run in fifty ended in another state."}, "notes": ["A learned potential took the relaxation's first steps, and DFT finished it. No distortion of lower symmetry was looked for, except any that an order of spins or orbitals brings, so the crystal may be unstable against one.", "The values with spin–orbit coupling rest on a further run, with no atom moved and the spins started along c. All the others leave it out.", "The hull is built from a list of measured and predicted phases of these elements, in the same method. Most of those were relaxed by a learned potential and then loosely by DFT, which in a few left the potential's cell as it was.", "The energies of the metals with a U, and of O₂, F₂ and Cl₂, each have a shift that is fitted to measured formation enthalpies.", "A label such as Cl1 counts that element's sites, in the structure's order.", "The formation energy is relative to bcc Na, solid Hg, Mn's fitted energy and Cl₂'s fitted energy.", "Our list of phases has no other structure of this formula, so none was compared.", "Its gap is called direct or indirect in the zone of the magnetic cell, which is twice as large as the crystal's primitive cell and folds its bands.", "In our tests on five chlorides and bromides, the gap in r²SCAN with a U was up to 1.5 eV too narrow.", "r²SCAN+U+rVV10 can choose the wrong magnetic order, or give one to a crystal that really has none."], "caution": "Some of these results are doubtful; see the notes after them.", "values": {"formation_energy_eV_per_atom": -1.254, "energy_above_hull_meV_per_atom": 25, "band_gap_eV": 1.02, "gap_is_direct": true, "least_direct_gap_eV": 1.02, "density_g_per_cm3": 3.73, "volume_Å3_per_atom": 24.33, "magnetic_order": "antiferromagnetic", "kind_of_order_is_decided_in_this_method": true, "net_moment_μB_per_formula_unit": 0.0, "formation_energy_with_spin_orbit_eV_per_atom": -1.25, "band_gap_with_spin_orbit_eV": 0.99, "dimensions_of_bonding": 3, "is_polar": false, "nearest_neighbours_Å": {"Mn–Cl": 2.3, "Hg–Cl": 2.53, "Na–Cl": 2.73}, "neighbours": {"Na": "6 Cl (2 at 2.73, 2 at 2.83 and 2 at 2.85 Å) [NaCl₆ octahedron, angles 82 to 98°]", "Hg": "6 Cl (2 at 2.53, 2 at 2.69 and 2 at 2.84 Å) [HgCl₆ octahedron, uneven bonds, angles 75 to 101°]", "Mn": "6 Cl (2 at 2.30, 2 at 2.33 and 2 at 2.61 Å) [MnCl₆ octahedron, uneven bonds]", "Cl1": "1 Mn at 2.33 Å, 1 Hg at 2.69 Å and 1 Na at 2.85 Å", "Cl2": "1 Mn at 2.30 Å, 1 Na at 2.83 Å and 1 Hg at 2.84 Å", "Cl3": "1 Hg at 2.53 Å, 1 Mn at 2.61 Å and 1 Na at 2.73 Å"}, "shortest_distances_of_other_pairs_Å": {"Hg–Mn": 3.79}, "lowest_mixture_of_other_formulas": [{"formula": "HgCl2", "space_group": "Pnma", "share_of_atoms": 0.333, "formation_energy_eV_per_atom": -0.77, "structure_is_from": "the Materials Project"}, {"formula": "MnCl3", "space_group": "P-1", "share_of_atoms": 0.333, "formation_energy_eV_per_atom": -1.253, "structure_is_by_analogy": true}, {"formula": "Na6MnCl8", "space_group": "Fm-3m", "share_of_atoms": 0.208, "formation_energy_eV_per_atom": -2.003, "structure_is_from": "the Materials Project"}, {"formula": "Na2MnCl6", "space_group": "P2_1/c", "share_of_atoms": 0.125, "formation_energy_eV_per_atom": -1.496, "structure_is_from": "Alexandria"}], "energy_above_that_mixture_meV_per_atom": 25}, "structure": {"cell": {"a": 6.882, "b": 10.79, "c": 11.821, "beta": 93.94}, "sites": [["Na", "4a", 0, 0, 0], ["Hg", "4e", 0, 0.311, 0.25], ["Mn", "4e", 0, 0.6636, 0.25], ["Cl", "8f", 0.1365, 0.4907, 0.8685], ["Cl", "8f", 0.1521, 0.1889, 0.8657], ["Cl", "8f", 0.2004, 0.1615, 0.3742]], "relaxed_in": "r²SCAN+U+rVV10 (U = 1.7 eV on Mn)", "before_relaxation": {"source": "a calculated one from the Alexandria database", "space_group": "P-31c", "cell": {"a": 6.637, "c": 12.235}, "sites": [["Na", "2b", 0, 0, 0], ["Hg", "2c", "1/3", "2/3", 0.25], ["Mn", "2d", "2/3", "1/3", 0.25], ["Cl", "12i", 0.0352, 0.3784, 0.6349]]}}, "notes_on_the_results": {"notes": ["The crystal's relaxation began in space group P-31c with 18 atoms in the primitive cell, and didn't keep that symmetry.", "Through its 6 Cl, Na shares corners with 6 Hg and 6 Mn. Through its 6 Cl, Hg shares edges with 3 Mn, and corners with 6 Na. Through its 6 Cl, Mn shares edges with 3 Hg, and corners with 6 Na.", "Occupations of the d shells' natural orbitals, out of 1 for each spin, with U = 1.7 eV on Mn: Mn, majority 1.00 × 3, 0.99, 0.61 and minority 0.24, 0.14, 0.07, 0.05 × 2.", "The electrons with a U may settle in several states, and this is the lowest that a search found in this cell."]}, "run_times": {"relaxation_and_ground_state": ["The learned potential PET-OMat, first guess at the structure, which DFT may not use (18 atoms): 8 s on 4 vCPUs (Intel Xeon).", "r²SCAN+U+rVV10 single point, 3 runs (18 atoms, 32 k-points, spin-polarised): 1.8 to 3.6 min each on 4 vCPUs (Intel Xeon), summing to 7.4 min.", "r²SCAN+U+rVV10 search for the lowest filling of the orbitals, 2 runs (18 atoms, spin-polarised, light settings): 41 s (9 k-points) and 8.8 min (12 k-points) on 4 vCPUs (Intel Xeon).", "r²SCAN+U+rVV10 search for the lowest filling of the orbitals (36 atoms, 4 k-points, spin-polarised, light settings): 21 s on 16 vCPUs (Intel Xeon).", "r²SCAN+U+rVV10 single point, 3 runs (18 atoms, 32 k-points, spin-polarised): 45 to 68 s each on 4 vCPUs (Intel Xeon), summing to 2.8 min.", "r²SCAN+U+rVV10 single point, 21 runs (spin-polarised): from 7 s (18 atoms, 24 k-points) to 60 s (36 atoms, 54 k-points) on 16 vCPUs, summing to 8.2 min.", "r²SCAN+U+rVV10 relaxation, 3 runs (18 atoms, spin-polarised): from 17 s (48 k-points, 2 steps) to 59 s (108 k-points, 8 steps) on 16 vCPUs, summing to 93 s.", "r²SCAN+U+rVV10 single point with band energies, 3 runs (36 atoms, spin-polarised): from 61 s (12 k-points, bands at 13 k-points) to 2.8 min (54 k-points, bands at 86 k-points) on 16 vCPUs (Intel Xeon), summing to 6.1 min.", "r²SCAN+U+rVV10+SOC single point with band energies (36 atoms, 12 k-points, bands at 13 k-points): 82 s on 16 vCPUs (Intel Xeon).", "Together these used 6.0 vCPU-hours."]}}